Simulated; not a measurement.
{"formula": "LaBiRu2O7", "space_group": "Imma", "property": "magnetic moments under pressure", "method": {"name": "r²SCAN, from cells of slightly less and more volume with the shape and atoms relaxed, at 0 K", "program": "dft", "known_error": "In our tests of r²SCAN on three strongly magnetic metals, the net moment's fall with pressure was within 12% of the measured one in two of them, but three times too small in YFe₂, and in 29 crystals whose d ln m/d ln V was 1 or more, another meta-GGA found no magnetic order in half, and typically differed by a factor of two in the rest."}, "notes": ["The values leave out spin–orbit coupling.", "The remaining notes are on the crystal's structure and ground state.", "Without a U, r²SCAN can turn an insulating oxide or halide with moments into a metal.", "The magnetic orders were compared without spin–orbit coupling, which is strong on Ru, and can change which is lowest.", "r²SCAN can give a metal moments that are too large, or that the real one lacks, and can choose the wrong order."], "values": {"log_moment_slope_with_log_volume": 0.88, "hydrostatic_bulk_modulus_GPa": 190}, "structure": {"cell": {"a": 7.311, "b": 7.422, "c": 10.391}, "sites": [["La", "4a", 0, 0, 0], ["Bi", "4c", 0.25, 0.25, 0.25], ["Ru", "4b", 0, 0, 0.5], ["Ru", "4d", 0.25, 0.25, 0.75], ["O", "4e", 0, 0.25, 0.127], ["O", "4e", 0, 0.25, 0.4245], ["O", "4e", 0, 0.25, 0.832], ["O", "16j", 0.1985, 0.0457, 0.6278]], "relaxed_in": "r²SCAN", "starting_structure": "a guess, made by putting other elements into another crystal's structure, and relaxing or resizing it with learned potentials"}, "ground_state": {"method": "r²SCAN", "program": "dft", "energy_above_hull_meV_per_atom": 15, "magnetic_order": "ferrimagnetic", "kind_of_order_is_decided_in_this_method": false}, "notes_on_the_results": {"notes": ["With 2% less and more volume (steps of 0.02 in ln V), and the shape and atoms relaxed, in the same magnetic order, the pressure changes by +3.96 and −3.65 GPa, which is a bulk modulus of 190 GPa. Each 1% of volume changes a by 0.34%, b by 0.33% and c by 0.33%.", "The integral of the spin density's size, which is 0.31 μB per atom, changes by −1.88% when squeezed and by +1.64% when stretched, so d ln m/d ln V is 0.88. The net moment changes by +0.027 and −0.018 μB per formula unit."]}, "run_times": {"this_property": ["r²SCAN relaxation in a fixed cell, 6 runs (22 atoms, 300 k-points, spin-polarised): from 35 s (1 step) to 71 s (4 steps) on 16 vCPUs (AMD EPYC), summing to 5.7 min."]}}